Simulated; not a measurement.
{"formula": "Ni3Rh4", "space_group": "Cm", "property": "relaxed structure and formation energy", "method": {"name": "r²SCAN", "program": "dft", "known_error": "On magnetic metals in our tests, it missed measured formation enthalpies by 0.08 eV per atom and volumes by 2% on average. Its competing phases and elements may have used any of our builds. Put on one zero, their energies agreed within 0.13 meV per atom in nine of ten, but about one magnetic run in fifty ended in another state."}, "notes": ["A learned potential took the relaxation's first steps, and DFT finished it. No distortion of lower symmetry was looked for, except any that an order of spins or orbitals brings, so the crystal may be unstable against one.", "The hull is built from a list of measured and predicted phases of these elements, in the same method. Most of those were relaxed by a learned potential and then loosely by DFT, which in a few left the potential's cell as it was.", "In our tests the cohesive energies of 22 transition metals missed by 0.4 eV per atom on average, and a compound carries its elements' errors in proportion.", "The states at the Fermi level are averaged over about 0.1 eV.", "A label such as Ni1 counts that element's sites, in the structure's order.", "The formation energy is relative to ferromagnetic fcc Ni and fcc Rh.", "Our list of phases has no other structure of this formula, so none was compared.", "r²SCAN can give a metal moments that are too large, or that the real one lacks, and can choose the wrong order."], "structure": {"cell": {"a": 8.302, "b": 3.674, "c": 5.827, "beta": 97.94}, "sites": [["Ni", "2a", 0, 0, 0], ["Ni", "2a", 0.1394, 0, 0.4154], ["Ni", "2a", 0.4283, 0, 0.2707], ["Rh", "2a", 0.2849, 0, 0.8486], ["Rh", "2a", 0.5684, 0, 0.7013], ["Rh", "2a", 0.7121, 0, 0.1397], ["Rh", "2a", 0.8576, 0, 0.5568]], "relaxed_in": "r²SCAN", "before_relaxation": {"source": "a calculated one from the Alexandria database", "space_group": "Cm", "cell": {"a": 8.387, "b": 3.717, "c": 5.884, "beta": 97.9}, "sites": [["Ni", "2a", 0, 0, 0], ["Ni", "2a", 0.14, 0, 0.4163], ["Ni", "2a", 0.4278, 0, 0.2717], ["Rh", "2a", 0.2855, 0, 0.8493], ["Rh", "2a", 0.5689, 0, 0.7013], ["Rh", "2a", 0.7113, 0, 0.1394], ["Rh", "2a", 0.8572, 0, 0.5568]]}}, "values": {"formation_energy_eV_per_atom": 0.03, "energy_above_hull_meV_per_atom": 31, "cohesive_energy_eV_per_atom": 5.07, "band_gap_eV": 0.0, "states_at_fermi_level_per_eV_per_atom": 1.24, "unenhanced_sommerfeld_coefficient_mJ_per_K2_per_mol_of_atoms": 2.92, "density_g_per_cm3": 11.09, "volume_Å3_per_atom": 12.57, "magnetic_order": "ferromagnetic", "kind_of_order_is_decided_in_this_method": true, "net_moment_μB_per_formula_unit": 4.48, "dimensions_of_bonding": 3, "is_polar": true, "nearest_neighbours_Å": {"Ni–Ni": 2.53, "Rh–Rh": 2.56, "Ni–Rh": 2.57}, "neighbours": {"Ni1": "3 Ni (1 at 2.53 and 2 at 2.55 Å) and 9 Rh at 2.60 to 2.69 Å [cuboctahedron]", "Ni2": "4 Ni (1 at 2.53, 2 at 2.60 and 1 at 2.65 Å) and 8 Rh at 2.57 to 2.64 Å [cuboctahedron]", "Ni3": "5 Ni (2 at 2.55, 2 at 2.60 and 1 at 2.65 Å) and 7 Rh at 2.58 to 2.62 Å [cuboctahedron]", "Rh1 and Rh2": "5 Ni at 2.58 to 2.65 Å and 7 Rh at 2.60 to 2.67 Å [cuboctahedron]", "Rh3": "4 Rh (1 at 2.56, 2 at 2.63 and 1 at 2.67 Å) and 8 Ni at 2.57 to 2.63 Å [cuboctahedron]", "Rh4": "6 Rh at 2.56 to 2.65 Å and 6 Ni at 2.59 to 2.69 Å [cuboctahedron]"}, "lowest_mixture_of_other_formulas": [{"formula": "Ni4Rh", "space_group": "I4/m", "share_of_atoms": 0.536, "formation_energy_eV_per_atom": -0.002, "structure_is_from": "Alexandria"}, {"formula": "Rh", "share_of_atoms": 0.464}], "energy_above_that_mixture_meV_per_atom": 31}, "notes_on_the_results": {"notes": ["The relaxed crystal is itself among the listed phases, one from Alexandria."]}, "run_times": {"relaxation_and_ground_state": ["The learned potential PET-OMat, first guess at the structure, which DFT may not use (7 atoms): 9 s on 4 vCPUs (Intel Xeon).", "r²SCAN single point, 4 runs (7 atoms): from 10 s (400 k-points, light settings) to 25 s (980 k-points) on 4 vCPUs, summing to 65 s.", "r²SCAN single point (7 atoms, 980 k-points, spin-polarised): 27 s on 16 vCPUs (AMD EPYC).", "r²SCAN relaxation, 3 runs (7 atoms): from 13 s (480 k-points, 5 steps) to 24 s (480 k-points, spin-polarised, 6 steps) on 16 vCPUs (AMD EPYC), summing to 50 s.", "r²SCAN single point, with its SCF unconverged, 5 runs (7 atoms, 400 k-points, spin-polarised, light settings): 4.0 to 13 min each on 4 vCPUs, summing to 35 min.", "r²SCAN single point, 4 runs (7 atoms, 400 k-points, spin-polarised, light settings): 69 to 85 s each on 16 vCPUs (AMD EPYC), summing to 5.2 min.", "r²SCAN single point, 6 runs (7 atoms, 400 k-points, spin-polarised, light settings): 51 s to 3.4 min each on 4 vCPUs, summing to 8.8 min.", "r²SCAN single point (7 atoms, 400 k-points, spin-polarised, light settings): 22 s on one H100 GPU.", "r²SCAN single point with band energies (7 atoms, 980 k-points, bands at 355 k-points, spin-polarised): 40 s on 16 vCPUs (AMD EPYC).", "r²SCAN single point with band energies (7 atoms, 980 k-points, bands at 355 k-points, spin-polarised): 5 s on one H100 GPU.", "Together these used 4.9 vCPU-hours and 27 s of an H100."]}}